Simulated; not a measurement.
{"formula": "AuSe2Br", "space_group": "Cm", "property": "band gap", "method": {"name": "HSE06, without phonons or spin–orbit coupling, but for the values that name the coupling", "program": "dft", "known_error": "In our tests on 27 semiconductors to which it gave under 1 eV, HSE06 missed the measured gap by 0.2 eV on average."}, "notes": ["HSE06's band edges were sought on its k-mesh, at points where the ground state's bands lie at or near their edges, and where its own levels pointed to a narrower gap. So a place that symmetry doesn't fix is usually taken from those bands, and is only rough.", "The change that spin–orbit coupling makes to the gap is from HSE06 made self-consistent with it.", "Coordinates of k are in the reciprocal axes of the conventional cell."], "caution": "The crystal's structure or ground state is in some doubt; see the notes after the results.", "values": {"band_gap_eV": 0.08, "gap_type": "indirect", "valence_top_at": "zone-boundary point k = (0, 0, 0.5)", "conduction_bottom_at": "near k = (1, 0.31, 0)", "least_direct_gap_eV": 0.5, "least_direct_gap_at": "zone-boundary point k = (0, 0, 0.5)", "band_gap_with_spin_orbit_eV": 0.05, "least_direct_gap_with_spin_orbit_eV": 0.52}, "structure": {"cell": {"a": 12.409, "b": 3.737, "c": 4.46, "beta": 104.04}, "sites": [["Au", "2a", 0, 0, 0], ["Se", "2a", 0.4208, 0, 0.6306], ["Se", "2a", 0.5779, 0, 0.3639], ["Br", "2a", 0.244, 0, 0.9149]], "relaxed_in": "r²SCAN+rVV10", "starting_structure": "a calculated one from the Open Quantum Materials Database"}, "ground_state": {"method": "r²SCAN+rVV10", "program": "dft", "energy_above_hull_meV_per_atom": 23, "band_gap_eV": 0.0, "band_gap_with_spin_orbit_eV": 0.0, "magnetic_order": "none"}, "notes_on_the_results": {"notes": ["The remaining notes are on the crystal's structure and ground state.", "Another structure of this formula, one from Alexandria in space group Cmcm, lies 18 meV per atom below the crystal.", "The ground state's bands, in r²SCAN+rVV10, touch or overlap only slightly, and that functional can close a real gap."]}, "run_times": {"this_property": ["HSE06 single point with band energies, 2 runs (4 atoms, 144 k-points, bands at 5 k-points): 24 to 30 s each on 16 vCPUs (Intel Xeon).", "HSE06+SOC single point with band energies, 2 runs (4 atoms, 144 k-points): 1.9 min (bands at 5 k-points) and 2.4 min (bands at 2 k-points) on 16 vCPUs.", "Together these used 83 vCPU-minutes."]}}